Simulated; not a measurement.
{"formula": "Y3MgAl2", "space_group": "P4/mmm", "property": "optical response and colour of a metal", "method": {"name": "r²SCAN", "program": "dft", "known_error": "In our tests on 21 metals, its reflectance near 633 nm missed the measured one by 4 percentage points in the median, but by 19 to 28 in copper, TiN and AuAl₂, and in an earlier test by 38 in VN."}, "notes": ["The spectrum is that of independent particles, without local fields or spin–orbit coupling. The free electrons' damping isn't calculated, but taken as 0.1 eV. The transitions between bands are smeared by 0.1 eV, and their lifetimes, which would smooth peaks and dips, are left out.", "A reflectance is a flat surface's at normal incidence, and the colour is that of its mirror reflection in daylight. They and ε are means over polarisations. The film is free-standing and has that mean ε, and the sunlight is AM1.5G. The sphere is far smaller than the wavelength, and a value for a range is a mean over photon energy. The dip is the lowest clear local minimum from 390 to 750 nm, and its place is only rough.", "The lowest plasmon is taken as the first energy at which ε₁ rises through zero with an ε₂ under 2, or under 5 if that zero is sharp. The strongest peak of energy loss can lie far higher. Over 8 eV ε₁ often grazes zero, so the plasmon can be many eV wide, and another zero could have counted. Its energy hasn't been tested against measurement."], "caution": "The crystal's structure or ground state is in some doubt; see the notes after the results.", "values": {"unscreened_plasma_energy_of_free_electrons_eV": 2.77, "least_unscreened_plasma_energy_over_polarisations_eV": 2.47, "polarisation_of_plasmon_and_onset": "across c", "lowest_plasmon_eV": 12.91, "interband_onset_eV": null, "reflectance_percent": {"450 nm": 56, "550 nm": 60, "633 nm": 59, "650 nm": 60}, "permittivity_at_633_nm": {"ε1": -2.9, "ε2": 25}, "dip_in_reflectance": {"wavelength_nm": 410, "reflectance_percent": 55}, "interband_ε2": {"0.5 eV": 16, "0.75 eV": 16, "1 eV": 22, "1.25 eV": 33, "1.5 eV": 37, "2 eV": 24, "3 eV": 14, "5 eV": 4.2}, "plasmonic_quality_−ε1/ε2_at_633_nm": 0.12, "colour_CIELAB": {"L*": 82, "a*": -1, "b*": 3, "C*": 3}, "sunlight_absorbed_by_an_opaque_piece_percent": 42, "daylight_through_a_10_nm_film_percent": 20, "width_of_hyperbolic_range_eV": 0.0, "absorption_of_a_small_sphere_in_water_um2_per_um3": {"400 to 700 nm": 15, "700 to 1350 nm": 3.3}, "mean_interband_ε2_from_800_to_2500_nm": 25}, "structure": {"cell": {"a": 3.657, "c": 11.073}, "sites": [["Y", "1a", 0, 0, 0], ["Y", "2g", 0, 0, 0.3215], ["Mg", "1d", 0.5, 0.5, 0.5], ["Al", "2h", 0.5, 0.5, 0.1639]], "relaxed_in": "r²SCAN", "starting_structure": "a calculated one from the Alexandria database"}, "ground_state": {"method": "r²SCAN", "program": "dft", "energy_above_hull_meV_per_atom": 28, "magnetic_order": "none"}, "notes_on_the_results": {"notes": ["The free electrons' plasma energy is 2.77 eV (2.9 across c and 2.5 along c). The plasmon is given for light polarised across c, where the crystal conducts best. That polarisation's ε₁ first rises through zero at 0.59 eV, but with an ε₂ of 18 that is too damped to count as a plasmon. The lowest zero that is sharp, or has little loss, is the plasmon at 12.91 eV.", "Up to 8 eV, the mean ε₂ of the transitions between bands has local peaks of 38 at 1.6 eV and 5.7 at 6.0 eV. For light polarised across c, the ε₂ of the transitions between bands is already over 1 at 0.3 eV, the lowest energy that is looked at, so no onset is given. A clear window, in which it stays under 1 just above the plasmon, is looked for only where the plasmon lies under 5 eV.", "At 633 nm, depending on the polarisation, it reflects 60% across c and 57% along c, a contrast of 3 points.", "Between 0.5 and 5 eV, a small sphere of it in water absorbs with its most prominent peak at 4.99 eV, where its cross-section for each volume is 116 μm² per μm³ and ε is −2.1 + 3.9i. The sphere's plasmon needs ε₁ near −3.5 and a small ε₂.", "The remaining notes are on the crystal's structure and ground state.", "Another structure of this formula, one from Alexandria in space group P-3m1, lies 19 meV per atom below the crystal."]}, "run_times": {"this_property": ["r²SCAN single point with independent-particle optics (6 atoms, 392 k-points, 84 bands, k·p interpolation between the k-points): 55 s on 4 vCPUs (AMD EPYC)."]}}